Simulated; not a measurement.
{"formula": "Na6CrCl8", "space_group": "I4/mmm", "property": "effective masses", "method": {"name": "r²SCAN+U without spin–orbit coupling or phonons, as the bare bands' conductivity masses, averaged over each edge's carriers at 300 K", "program": "The DFT code and BoltzTraP2 26.3.1"}, "notes": ["A carrier's mass is the harmonic mean over directions.", "The distance to the next band is the least at one k-point, among the states within 0.1 eV of the edge.", "A density-of-states mass is that of one band with both spins which would hold as many carriers.", "The moments are held in their order, which a real crystal may have lost at 300 K. Another order, even of nearly the same energy, can halve or double a heavy mass.", "Values are capped at 50 mₑ. A heavier mass is only rough, and the interpolation's noise can make it far too light.", "These masses can depend strongly on the U, and with the same U two codes differed by a quarter in one of our tests. Real carriers in such a crystal may hop as small polarons, which are left out.", "Coordinates of k are in the reciprocal axes of the conventional cell.", "The remaining notes are on the crystal's structure and ground state.", "In our tests on five chlorides and bromides, the gap in r²SCAN with a U was up to 1.5 eV too narrow.", "r²SCAN+U can choose the wrong magnetic order, or give one to a crystal that really has none.", "With a U, an order of the d orbitals can distort a crystal far more than it really does."], "caution": "Some of these results are doubtful; see the notes after them.", "structure": {"cell": {"a": 7.851, "c": 11.262}, "sites": [["Na", "4c", 0, 0.5, 0], ["Na", "8f", 0.25, 0.25, 0.25], ["Cr", "2a", 0, 0, 0], ["Cl", "4d", 0, 0.5, 0.25], ["Cl", "4e", 0, 0, 0.2486], ["Cl", "8h", 0.2201, 0.2201, 0]], "relaxed_in": "r²SCAN+U (U = 1 eV on Cr)", "starting_structure": "a calculated one, made by putting other elements into a structure from the Materials Project or the Crystallography Open Database and relaxing it with the learned potential PET-OMat"}, "values": {"electron_mass_mₑ": 5.4, "electron_masses_by_direction_mₑ": {"in the ab plane": 3.6, "along c": "over 50"}, "electron_density_of_states_mass_mₑ": 4.5, "effective_density_of_conduction_states_at_300_K_per_cm3": 2.4e+20, "conduction_bottom_at": "zone-boundary point k = (0.5, 0.5, 0.5)", "distance_to_the_next_conduction_band_of_its_spin_eV": 2.54, "distance_to_the_conduction_bottom_of_the_other_spin_eV": 2.01, "hole_mass_mₑ": 9.3, "hole_masses_by_direction_mₑ": {"in the ab plane": 13, "along c": 6.0}, "hole_density_of_states_mass_mₑ": 4.5, "effective_density_of_valence_states_at_300_K_per_cm3": 2.4e+20, "valence_top_at": "Γ", "distance_to_the_next_valence_band_of_its_spin_eV": 1.11, "distance_to_the_valence_top_of_the_other_spin_eV": 2.56}, "ground_state": {"method": "r²SCAN+U", "program": "dft", "energy_above_hull_meV_per_atom": 2, "magnetic_order": "ferromagnetic", "kind_of_order_is_decided_in_this_method": false}, "notes_on_the_results": {"notes": ["Electrons, whose edge lies at the zone-boundary point k = (0.5, 0.5, 0.5): 3.61 mₑ in the ab plane and 200 along c, with a harmonic mean of 5.37. Their density-of-states mass, that of one band with both spins which would hold as many carriers as all their valleys do, is 4.46 mₑ. At the edge's own wavevector, the next band of its spin lies 4.26 eV higher. Among the states within 0.1 eV of the edge, that vertical distance falls to about 2.54 eV. The other spin's edge lies about 2.01 eV higher.", "The gap of these bands, 1.46 eV, is well under HSE06's, 3.15, but HSE06 can overstate the gaps of such compounds, so either may be the nearer.", "The remaining notes are on the crystal's structure and ground state.", "The crystal's relaxation began in space group Fm-3m with 15 atoms in the primitive cell, and didn't keep that symmetry.", "The magnetic order is undecided, since the lowest states are too close to rank with confidence. The spins lie 7.9 Å or more apart and hardly couple, so they would be paramagnetic at all but the lowest temperatures.", "The gap depends on the order: in r²SCAN+U and on the same k-points, another state, with opposed spins and no net moment, has a gap that is 0.13 eV wider."], "on_the_method": {"known_error": "We have no test on magnets or on bands as narrow as its electrons' and holes', whose masses depend strongly on the functional and the U, and whose real carriers often hop as small polarons."}}, "run_times": {"this_property": ["r²SCAN+U single point with band energies, 4 runs (15 atoms, 128 k-points, spin-polarised): from 10 s (bands at 22 k-points) to 58 s (bands at 320 k-points) on 16 vCPUs, summing to 2.3 min.", "BoltzTraP2, band interpolation and Boltzmann transport (15 atoms, 2 bands, 114 irreducible k-points): 3 s on 4 vCPUs (AMD EPYC).", "Together these used 37 vCPU-minutes."]}}